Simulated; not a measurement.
{"formula": "KMnGa2(PO4)3·2H2O", "space_group": "C2/c", "property": "a calculation that gave no result", "of": {"calculation": "Bader's analysis"}, "method": {"name": "Bader's analysis, for the crystal as relaxed in r²SCAN+U (U = 1.7 eV on Mn)", "program": "dft"}, "notes": ["The remaining notes are on the crystal's structure and ground state.", "In our tests on oxides of divalent Mn or Ni, the gap in r²SCAN with a U was mostly too narrow, by up to 1.8 eV.", "r²SCAN+U can choose the wrong magnetic order, or give one to a crystal that really has none."], "caution": "The crystal's structure or ground state is in some doubt; see the notes after the results.", "structure": {"cell": {"a": 13.552, "b": 10.124, "c": 8.869, "beta": 107.56}, "sites": [["K", "4e", 0, 0.1382, 0.25], ["Mn", "4e", 0, 0.7829, 0.25], ["Ga", "8f", 0.1693, 0.4264, 0.5683], ["H", "8f", 0.144, 0.2661, 0.0576], ["H", "8f", 0.1504, 0.1175, 0.0126], ["P", "4e", 0, 0.4966, 0.25], ["P", "8f", 0.2125, 0.1261, 0.6802], ["O", "8f", 0.0591, 0.4036, 0.3833], ["O", "8f", 0.0704, 0.4065, 0.6955], ["O", "8f", 0.1046, 0.0964, 0.6877], ["O", "8f", 0.1027, 0.1918, 1.0015], ["O", "8f", 0.204, 0.4081, 0.1607], ["O", "8f", 0.2299, 0.0432, 0.5447], ["O", "8f", 0.2341, 0.2732, 0.6591]], "relaxed_in": "r²SCAN+U (U = 1.7 eV on Mn)", "starting_structure": "a measured one from the Crystallography Open Database"}, "ground_state": {"method": "r²SCAN+U", "program": "dft", "energy_above_hull_meV_per_atom": 0, "magnetic_order": "ferromagnetic", "kind_of_order_is_decided_in_this_method": false}, "notes_on_the_results": {"notes": ["The DFT code has no result, since this run didn't finish.", "The remaining notes are on the crystal's structure and ground state.", "The magnetic order is undecided, since the lowest states are too close to rank with confidence.", "The gap depends on the order: in r²SCAN+U and on the same k-points, another state, with opposed spins and no net moment, has a gap that is 0.07 eV wider."]}, "run_times": {"this_calculation": ["r²SCAN+U single point with Bader charges, stopped by an error, 3 runs (50 atoms, 72 k-points, spin-polarised): 2.6 to 6.3 min each on 16 vCPUs (AMD EPYC), summing to 12 min."]}}